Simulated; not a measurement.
{"formula": "SrNb4O6", "space_group": "P4/mmm", "property": "lattice thermal conductivity", "of": {"temperature_K": 600}, "method": {"name": "the phonons' Boltzmann equation with three-phonon, four-phonon and isotope scattering but none by electrons, and wave-like tunnelling between branches, on forces from r²SCAN", "program": "The DFT code, phono3py 4.13 and FourPhonon 1.3, with our own scripts for the force constants", "known_error": "In our test on six metals, against the lattice's part in published calculations that have the electrons' scattering, three came within 15% and three were about 2 to 4 times too high, and four carbides and nitrides that we checked for their high values were 4 to 9 times too high."}, "notes": ["The crystal is taken as perfectly ordered, and any mixing of its elements on one kind of site, as in a solid solution, would usually lower the conductivity, and greatly if their masses differ widely.", "The conductivity is a mean over directions, for the perfect lattice as it is at 0 K, whether or not that survives to this temperature.", "The force constants were fitted to the forces in 62 randomly displaced supercells, without the long-range forces of Born charges, which need a gap.", "In r²SCAN the crystal has no gap, or one of under 0.1 eV. Heat that electrons carry, which is most of a good metal's, is left out, and so is their scattering of phonons. In our test, InAs, InSb and black phosphorus, whose calculated gaps are under 0.1 eV, came within 13% of their measured conductivities. Cu, TiC and θ-TaN came within 15% of the lattice's part in published calculations that have that scattering, but W was 4 times as high. Al was about 2 to 3.5 times as high as published even without it. TiN, HfN, TaC and NbC, which were checked for their high values, were 4 to 9 times as high as published lattice parts.", "The strongest bonds set the cubic forces' share, which says little of a loosely held atom.", "The carriers' medians are weighted by the heat that each mode carries, and that of the free path needn't be the product of the other two. These medians follow whichever modes still carry the heat, so more scattering can raise them.", "The carriers' speed along a direction is only its part that way, and the figures that name no direction are of the mean.", "Branches are counted from the lowest at each wavevector.", "The phonons' mesh has 243 wavevectors, and a listed mode's share of the heat is that of all its equivalent wavevectors together. The modes nearest Γ also stand for the longer waves that the mesh misses, so their shares, and those of the lowest frequencies, depend on the mesh. The four-phonon rates are sampled at random, so the lifetime and share of a mode that is scattered mostly that way can be far off.", "Tunnelling between branches is in the conductivity, and is left out of the shares of the heat and of the medians. Tunnelling isn't calculated again for any figure in grains, with one isotope or without four-phonon scattering.", "The grains' walls are taken to scatter every phonon.", "The heat capacity and the diffusivity too are the vibrations' alone.", "The supercells' electrons are smeared by 0.2 eV, which weakens any anomaly that comes from the Fermi surface.", "Wavevectors q are in the reciprocal axes of the conventional cell."], "caution": "Some of these results are doubtful; see the notes after them.", "values": {"conductivity_W_per_m_K": 2.8, "conductivity_by_axis_W_per_m_K": {"a": 3.8, "b": 3.8, "c": 1.0}, "isotopically_pure_conductivity_W_per_m_K": 2.9, "conductivity_in_100_nm_grains_W_per_m_K": 2.7, "lattice_thermal_diffusivity_mm2_per_s": 0.94, "isochoric_heat_capacity_MJ_per_m3_K": 3.04, "heat_carriers": {"median_free_path_nm": 3.5, "median_speed_km_per_s": 2.8, "median_lifetime_ps": 1.4, "percent_of_heat_capacity_that_carries_half_the_heat": 5.3}, "heat_carriers_along_the_best_direction": {"median_speed_km_per_s": 2.4, "median_lifetime_ps": 1.4, "percent_of_heat_capacity_that_carries_half_the_heat": 3.1}, "heat_carriers_along_the_worst_direction": {"median_speed_km_per_s": 1.8, "median_lifetime_ps": 2.0, "percent_of_heat_capacity_that_carries_half_the_heat": 0.24}, "frequency_below_which_heat_is_carried_cm-1": {"50%": 225, "90%": 582}, "percent_of_heat_by_frequency_cm-1": {"0 to 100": 20, "100 to 200": 21, "200 to 300": 26, "300 to 400": 7, "400 to 500": 1, "500 to 600": 20, "over 600": 5}, "percent_of_heat_by_branch": {"1": 7, "2": 7, "3": 1, "4": 0, "5": 1, "6": 1, "7 to 66": 83}, "modes_that_carry_the_most_heat": [{"branch": 2, "at": "q = (1/9, 0, 0)", "equivalent_wavevectors": 4, "frequency_cm-1": 35, "speed_km_per_s": 3.7, "lifetime_ps": 12, "percent_of_heat": 3.5}, {"branch": 1, "at": "q = (1/9, 0, 1/3)", "equivalent_wavevectors": 8, "frequency_cm-1": 42, "speed_km_per_s": 3.4, "lifetime_ps": 5.8, "percent_of_heat": 2.4}, {"branch": 1, "at": "q = (1/9, 0, 0)", "equivalent_wavevectors": 4, "frequency_cm-1": 33, "speed_km_per_s": 3.7, "lifetime_ps": 7.9, "percent_of_heat": 2.3}, {"branch": 2, "at": "q = (1/9, 0, 1/3)", "equivalent_wavevectors": 8, "frequency_cm-1": 48, "speed_km_per_s": 3.4, "lifetime_ps": 4.5, "percent_of_heat": 1.8}, {"branch": 27, "at": "q = (2/9, 1/9, 1/3)", "equivalent_wavevectors": 16, "frequency_cm-1": 225, "speed_km_per_s": 3.0, "lifetime_ps": 3.7, "percent_of_heat": 1.5}, {"branch": 8, "at": "q = (2/9, 1/9, 1/3)", "equivalent_wavevectors": 16, "frequency_cm-1": 103, "speed_km_per_s": 4.2, "lifetime_ps": 1.4, "percent_of_heat": 1.2}, {"branch": 62, "at": "q = (2/9, 1/9, 1/3)", "equivalent_wavevectors": 16, "frequency_cm-1": 557, "speed_km_per_s": 3.5, "lifetime_ps": 2.0, "percent_of_heat": 1.1}, {"branch": 1, "at": "q = (1/9, 1/9, 0)", "equivalent_wavevectors": 4, "frequency_cm-1": 47, "speed_km_per_s": 3.6, "lifetime_ps": 4.5, "percent_of_heat": 1.0}], "heat_capacity_weighted_anharmonic_linewidth_percent_of_frequency": 6.2, "that_linewidth_without_four_phonon_scattering_percent": 3.3, "cubic_forces_at_classical_thermal_displacements_percent_of_harmonic": 20, "four_phonon_percent_of_heat_carrying_phonons_scattering": 22, "tunnelling_percent_of_conductivity": 18}, "structure": {"cell": {"a": 4.172, "c": 16.238}, "sites": [["Sr", "2g", 0, 0, 0.125], ["Nb", "1c", 0.5, 0.5, 0], ["Nb", "1d", 0.5, 0.5, 0.5], ["Nb", "2h", 0.5, 0.5, 0.2485], ["Nb", "4i", 0, 0.5, 0.3685], ["O", "2e", 0, 0.5, 0.5], ["O", "2f", 0, 0.5, 0], ["O", "2g", 0, 0, 0.3738], ["O", "2h", 0.5, 0.5, 0.119], ["O", "4i", 0, 0.5, 0.2378]], "relaxed_in": "r²SCAN", "starting_structure": "a calculated one from the Materials Project"}, "ground_state": {"method": "r²SCAN", "program": "dft", "energy_above_hull_meV_per_atom": 12, "magnetic_order": "none"}, "notes_on_the_results": {"notes": ["The conductivity would be 37% higher without four-phonon scattering, and 2% lower in the relaxation-time approximation.", "Our own correction for the longest sound waves, which phono3py's mesh samples poorly, gives 5% of the conductivity.", "At 600 K its phonons are strongly damped. Heat then also shifts their frequencies, which is left out, and can change the value by a third or more.", "In its harmonic spectrum, by frozen waves, a mode at Γ or on the zone's boundary is too soft, beside the calculation's noise, to be sure of its frequency or that it's real.", "The remaining notes are on the crystal's structure and ground state.", "Another structure of this formula, in space group P4/mmm too but with its atoms arranged differently, lies 7 meV per atom below the crystal."]}, "run_times": {"this_property": ["Drawing of randomly displaced supercells: 2 s on 4 vCPUs (AMD EPYC).", "r²SCAN single point, 66 runs: from 30 s (66 atoms, 24 k-points) to 3.4 min (110 atoms, 24 k-points) on 16 vCPUs, summing to 85 min.", "phono3py and FourPhonon, phonon Boltzmann transport with three-phonon scattering and randomly sampled four-phonon processes, after a fit of force constants to given forces (22 atoms, 243 three-phonon q-points): 3.4 min on 16 vCPUs (AMD EPYC).", "Together these used 24 vCPU-hours."]}}